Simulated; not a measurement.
{"formula": "C13H11NO5S", "space_group": "P-1", "property": "orbital make-up of the electronic states", "method": {"name": "r²SCAN+rVV10, with Löwdin's projections of the states", "program": "our DFT code", "known_error": "In our tests on 61 crystals, our DFT code and VASP agreed within 0.05 eV on a centre and 1 point on a share nine times in ten, but another choice of orbitals often changes a share by 10 to 60% of itself, and typically moves a centre by 0.1 eV, or by 0.3 for an early metal's d and 0.7 for a metal's p."}, "notes": ["Our DFT code projects the states on free atoms' orbitals, made orthogonal by Löwdin's method, and our own script averages over energy, so counts and shares are approximate.", "A shell's centre is the mean energy of the middle 80% of its filled states, over all its element's atoms, and its marks are the means around their 10% and 90% points. Its count includes its share of the bonds, so a formally empty shell has one too.", "Energies are from the valence-band top, and states are counted down to −12 eV. A shell may have gaps between its marks, so its centre is a mean and needn't be a level. Weight in a distant band can pull a mark far out, and the centre too.", "The shares of the highest filled and the lowest empty state are means over any states that are degenerate with them. Those within 0.3 eV can differ, since a flatter band nearby can outweigh that state.", "The rest of the states lies in shells that aren't named, such as most elements' outer s, or in no orbital, as between the atoms.", "The remaining notes are on the crystal's structure and ground state.", "In a crystal of molecules, the gap in r²SCAN+rVV10 was typically 35 to 45% narrower than by G₀W₀ in our tests."], "caution": "Some of these results are doubtful; see the notes after them.", "values": {"filled_shells": {"C 2p": {"electrons_per_atom": 2.6, "centre_eV": -4.65, "lower_mark_eV": -8.8, "upper_mark_eV": -1.1}, "H 1s": {"electrons_per_atom": 0.7, "centre_eV": -5.06, "lower_mark_eV": -9.2, "upper_mark_eV": -2.4}, "O 2p": {"electrons_per_atom": 4.5, "centre_eV": -3.55, "lower_mark_eV": -7.2, "upper_mark_eV": -0.6}, "N 2p": {"electrons_per_atom": 2.9, "centre_eV": -5.49, "lower_mark_eV": -10.5, "upper_mark_eV": -0.8}, "S 3p": {"electrons_per_atom": 3.9, "centre_eV": -2.2, "lower_mark_eV": -6.6, "upper_mark_eV": -0.2}}, "shares_within_0.3_eV_of_the_valence_band_top_percent": {"C 2p": 36, "O 2p": 35, "S 3p": 22, "N 2p": 4, "H 1s": 1, "the rest": 2}, "shares_within_0.3_eV_of_the_conduction_band_bottom_percent": {"C 2p": 71, "O 2p": 18, "S 3p": 6, "H 1s": 1, "the rest": 5}, "shares_of_the_highest_filled_state_percent": {"C 2p": 45, "S 3p": 35, "O 2p": 16, "N 2p": 2, "H 1s": 1, "the rest": 1}, "shares_of_the_lowest_empty_state_percent": {"C 2p": 71, "O 2p": 19, "S 3p": 5, "the rest": 5}}, "structure": {"cell": {"a": 6.426, "b": 8.147, "c": 12.654, "alpha": 86.3, "beta": 80.89, "gamma": 69.28}, "sites": [["C", "2i", 0.0043, 0.249, 0.0013], ["C", "2i", 0.027, 0.749, 0.5194], ["C", "2i", 0.0293, 0.6872, 0.4097], ["C", "2i", 0.0262, 0.5644, 0.1554], ["C", "2i", 0.0902, 0.8158, 0.8974], ["C", "2i", 0.1277, 0.6257, 0.0642], ["C", "2i", 0.2066, 0.3704, 0.8172], ["C", "2i", 0.1986, 0.7502, 0.3347], ["C", "2i", 0.2378, 0.1842, 0.9735], ["C", "2i", 0.3165, 0.8164, 0.4065], ["C", "2i", 0.3387, 0.2437, 0.8817], ["C", "2i", 0.3754, 0.7689, 0.655], ["C", "2i", 0.4189, 0.856, 0.7459], ["H", "2i", 0.0835, 0.5438, 0.4122], ["H", "2i", 0.1414, 0.2617, 0.6099], ["H", "2i", 0.1275, 0.4647, 0.2055], ["H", "2i", 0.1169, 0.8598, 0.2834], ["H", "2i", 0.2841, 0.4188, 0.7457], ["H", "2i", 0.3091, 0.5731, 0.0435], ["H", "2i", 0.3223, 0.6466, 0.2844], ["H", "2i", 0.3364, 0.0886, 0.0262], ["H", "2i", 0.3105, 0.9929, 0.7533], ["H", "2i", 0.4061, 0.1507, 0.271], ["H", "2i", 0.5202, 0.1914, 0.8603], ["O", "2i", 0.0241, 0.0873, 0.1648], ["O", "2i", 0.0874, 0.2613, 0.3965], ["O", "2i", 0.2379, 0.8956, 0.5934], ["O", "2i", 0.4453, 0.6162, 0.634], ["O", "2i", 0.4805, 0.8585, 0.3868], ["N", "2i", 0.1921, 0.8246, 0.508], ["S", "2i", 0.3907, 0.7421, 0.8708]], "relaxed_in": "r²SCAN+rVV10", "starting_structure": "a measured one from the Crystallography Open Database"}, "ground_state": {"method": "r²SCAN+rVV10", "program": "our DFT code", "energy_above_hull_meV_per_atom": 268, "magnetic_order": "none"}, "notes_on_the_results": {"notes": ["What a shell has below the lowest energy that is counted, as in the 2s bands of N, O and F, is left out, so its count can be short. That limit may run through a band here, so the marks and centres of N 2p may depend on it.", "The remaining notes are on the crystal's structure and ground state.", "Its volume ends 7% smaller than in the measured structure from which it began. The calculation leaves out thermal and zero-point expansion."]}, "run_times": {"this_property": ["Our DFT code, r²SCAN+rVV10 single point with density of states (62 atoms, 60 k-points, 400-point k-mesh for the density of states): 5.4 min on 16 vCPUs (Intel Xeon)."]}}